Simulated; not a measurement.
{"formula": "AgInO(SO4)", "space_group": "C2/c", "property": "surface energy and band edges", "of": {"face": "(1 0 0)", "termination": "O, with O at 0.47 Å and AgInOS at 1.05 Å beneath it as cut"}, "method": {"name": "r²SCAN on a slab, with HSE06 for the band edges that are marked so", "program": "dft", "known_error": "In our tests on ten faces, ionisation energies were on average 0.4 eV off in HSE06 and 0.8 in r²SCAN, and up to 1.1 and 1.7 too low (MgO), and seven faces' affinities 0.3 and 0.4 eV off on average, and up to 0.9 and 1.2; the surface energy is untested."}, "notes": ["The cut breaks 6.1 In–O (2.34 Å) bonds per nm², besides 6.1 Ag–O (2.79 Å) contacts, for the two new faces together.", "The slab is bare and stoichiometric. A learned potential (PET-OMat) chose its cut and starting positions, from which r²SCAN relaxed it, with its middle held. A reconstruction may have been missed.", "The remaining notes are on the crystal's structure and ground state.", "r²SCAN puts Cu's and Ag's filled d levels too high, so such a compound's gap is typically 0.8 to 1.5 eV too narrow, and can close."], "structure": {"cell": {"a": 7.246, "b": 8.998, "c": 7.271, "beta": 115.96}, "sites": [["Ag", "4e", 0, 0.3325, 0.25], ["In", "4a", 0, 0, 0], ["S", "4e", 0, 0.6738, 0.25], ["O", "4e", 0, 0.0885, 0.25], ["O", "8f", 0.0889, 0.2319, 0.6417], ["O", "8f", 0.1609, 0.4242, 0.8997]], "relaxed_in": "r²SCAN", "starting_structure": "a calculated one from the Alexandria database", "slab": {"atoms": 96, "thickness_A": 19.5, "surface_cell": {"a": 7.27, "b": 9.0, "gamma": 90.0}}}, "values": {"surface_energy_J_per_m2": 0.26, "ionisation_energy_eV": 6.32, "electron_affinity_eV": 4.15, "ionisation_energy_hse06_eV": 7.17, "electron_affinity_hse06_eV": 3.75, "gap_at_face_eV": 2.17, "tensile_surface_stress_averaged_over_directions_N_per_m": 1.1, "outer_atoms_move_out_from_slab_middle_A": {"O": -0.19}}, "ground_state": {"method": "r²SCAN", "program": "dft", "energy_above_hull_meV_per_atom": 58, "magnetic_order": "none"}, "run_times": {"this_property": ["The learned potential PET-OMat, first guess at the structure, which DFT may not use (16 atoms): 8 s on 4 vCPUs (AMD EPYC).", "The learned potential PET-OMat, screening and relaxations of candidate slabs, 2 runs (at most 128 atoms): 2.0 min (1 face) and 12 min (14 faces) on 16 vCPUs (Intel Xeon).", "r²SCAN relaxation in a fixed cell, 4 runs (cell with vacuum): from 14 s (32 atoms, 9 k-points, 6 steps) to 45 s (64 atoms, 6 k-points, 10 steps) on 16 vCPUs (AMD EPYC), summing to 2.1 min.", "r²SCAN single point, 5 runs (cell with vacuum): from 13 s (64 atoms, 4 k-points) to 37 s (96 atoms, 9 k-points) on 16 vCPUs (AMD EPYC), summing to 98 s.", "r²SCAN single point, 3 runs: from 11 s (16 atoms, 72 k-points) to 21 s (32 atoms, 6 k-points, cell with vacuum) on 4 vCPUs (AMD EPYC), summing to 44 s.", "r²SCAN single point with band energies, 2 runs (cell with vacuum): 33 s (48 atoms, 12 k-points, bands at 29 k-points) and 73 s (96 atoms, 9 k-points, bands at 16 k-points) on 16 vCPUs (AMD EPYC).", "r²SCAN single point with band energies, 2 runs (16 atoms, 45 k-points, bands at 1 k-point): 8 s each on 4 vCPUs (AMD EPYC).", "HSE06 single point with band energies (16 atoms, 45 k-points, bands at 2 k-points): 16 s on 16 vCPUs (AMD EPYC).", "HSE06 single point, 2 runs (cell with vacuum): 26 s (32 atoms, 6 k-points) and 71 s (64 atoms, 4 k-points) on 16 vCPUs (AMD EPYC).", "Together these used 5.7 vCPU-hours.", "These runs were for 2 cuts of its faces together."]}}